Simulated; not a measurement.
{"formula": "CsAuTe", "space_group": "Pmma", "property": "Bader charges", "method": {"name": "r²SCAN+rVV10, with Bader's analysis of the density", "program": "our DFT code", "known_error": "In our tests on over 100 crystals, our DFT code's and VASP's mean charges of an element differed by 0.01 e in the median, and by about 0.3 e at most, in perchlorates, where our DFT code's match a calculation with all the electrons."}, "notes": ["A Bader charge is not an oxidation state: in a salt it's usually smaller, and in an alloy it also counts how the atoms share the space.", "Our own script averages the atoms' charges, and gives any maximum of the density on a bond between two like atoms of a non-metal or metalloid to those atoms.", "The values leave out spin–orbit coupling.", "The remaining notes are on the crystal's structure and ground state.", "The gap in r²SCAN+rVV10 is typically 20 to 30% too narrow, by our tests.", "With spin–orbit coupling a gap in r²SCAN+rVV10 is usually too narrow, so it needn't be nearer the real one than the gap without."], "caution": "The crystal's structure or ground state is in some doubt; see the notes after the results.", "values": {"mean_charges_e": {"Cs": 0.78, "Au": -0.34, "Te": -0.44}, "mean_basin_volumes_Å3": {"Cs": 38.9, "Au": 31.3, "Te": 46.4}}, "structure": {"cell": {"a": 6.051, "b": 5.32, "c": 7.247}, "sites": [["Cs", "2e", 0.25, 0, 0.2882], ["Au", "2b", 0, 0.5, 0], ["Te", "2f", 0.25, 0.5, 0.7054]], "relaxed_in": "r²SCAN+rVV10", "starting_structure": "a measured one from the Crystallography Open Database"}, "ground_state": {"method": "r²SCAN+rVV10", "program": "our DFT code", "energy_above_hull_meV_per_atom": 0, "magnetic_order": "none"}, "notes_on_the_results": {"notes": ["The remaining notes are on the crystal's structure and ground state.", "Learned potentials relaxed some other structures of this formula and put them higher, and DFT didn't calculate them, so one may still be lower."]}, "run_times": {"this_property": ["Our DFT code, r²SCAN+rVV10 single point with Bader charges (6 atoms, 180 k-points): 14 s on 4 vCPUs (AMD EPYC)."]}}